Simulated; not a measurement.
{"material": "amorphous Ta₅₉Nb₄₁ oxide", "nominal_atomic_percent": {"Nb": 11.71, "O": 71.43, "Ta": 16.86}, "how_its_cells_were_made": "The learned potential PET-MAD-S 1.6 cooled 6 melts of about 98 atoms (starting temperature 4100 to 4300 K) at 89 to 95 K/ps, with its pressure corrected to DFT's, to 45% of their starting temperature, and then to 300 K in a few ps. VASP, in r²SCAN+rVV10 without spin, then relaxed each glass's atoms and volume at 0 K. Springs kept the hot anions from pairing. So fast a quench leaves more disorder than a real glass has, and the composition may really crystallise or unmix.", "cell": "Number 1 of 6. One cell's values scatter about the glass's.", "atoms_in_the_cell": {"Nb": 11, "O": 70, "Ta": 17}, "structure": {"method": "A learned potential's quench, last relaxed in r²SCAN+rVV10 by our DFT code.", "cubic_cell_side_angstrom": 11.108, "positions_angstrom": {"Nb": [[1.66, 9.85, 4.98], [8.03, 10.09, 8.83], [1.83, 9.3, 8.68], [4.59, 9.63, 10.42], [1.11, 4.58, 8.17], [8.98, 3.4, 10.87], [6.71, 7.17, 1.3], [4.08, 4.93, 2.83], [9.65, 5.61, 3.25], [6.88, 4.88, 5.36], [7.24, 6.38, 8.92]], "O": [[6.0, 4.54, 3.81], [9.7, 10.9, 7.87], [1.54, 8.94, 6.84], [7.4, 4.02, 0.75], [10.77, 5.62, 4.97], [4.46, 3.62, 1.49], [5.52, 8.2, 0.23], [2.63, 5.63, 1.69], [4.56, 0.28, 9.64], [8.17, 3.59, 5.66], [8.32, 6.26, 2.15], [2.79, 0.05, 4.38], [7.35, 1.8, 3.23], [0.09, 0.97, 10.57], [7.97, 7.06, 10.91], [7.7, 9.32, 7.01], [1.36, 11.07, 8.48], [9.01, 9.89, 4.69], [9.87, 7.85, 6.48], [5.15, 4.94, 6.4], [0.03, 1.94, 2.29], [6.53, 8.21, 2.85], [4.04, 8.92, 5.71], [7.61, 0.7, 5.68], [4.16, 2.43, 7.68], [1.95, 3.35, 0.65], [1.38, 7.9, 4.58], [2.37, 0.56, 1.52], [4.75, 1.49, 3.05], [7.68, 5.35, 7.31], [5.58, 2.68, 10.07], [3.38, 3.93, 4.24], [9.84, 1.53, 4.45], [0.23, 10.81, 5.68], [7.3, 0.59, 9.18], [8.77, 7.59, 8.79], [10.07, 8.52, 1.18], [3.88, 8.99, 8.35], [6.24, 9.36, 9.17], [1.78, 5.11, 9.84], [10.4, 4.61, 7.87], [4.79, 10.56, 1.0], [9.37, 2.39, 9.28], [10.68, 3.86, 0.26], [7.02, 2.65, 7.82], [0.99, 2.64, 8.53], [9.05, 9.73, 10.31], [8.78, 1.87, 0.77], [0.27, 8.57, 9.39], [4.35, 6.61, 3.8], [10.95, 6.42, 10.86], [5.49, 10.99, 7.15], [5.3, 2.33, 5.44], [3.52, 9.12, 2.96], [0.62, 9.91, 3.23], [1.32, 6.36, 7.35], [9.94, 2.06, 6.99], [2.74, 9.28, 10.48], [2.26, 4.07, 6.72], [5.8, 5.57, 9.99], [0.05, 5.63, 2.2], [6.35, 8.2, 5.46], [9.17, 11.0, 2.37], [5.51, 5.8, 1.5], [6.03, 7.27, 7.88], [5.53, 10.41, 3.94], [8.03, 6.31, 4.85], [8.26, 4.57, 9.45], [9.22, 3.81, 3.0], [9.62, 7.78, 3.81]], "Ta": [[3.97, 3.57, 6.12], [8.35, 8.22, 5.41], [1.12, 5.16, 0.61], [5.56, 1.43, 8.5], [5.68, 4.12, 0.1], [3.86, 11.06, 2.57], [9.17, 1.84, 2.68], [9.85, 7.88, 10.45], [8.63, 3.56, 7.65], [5.44, 9.08, 7.16], [4.89, 8.39, 4.03], [10.94, 1.21, 8.68], [1.11, 1.73, 0.87], [10.03, 9.41, 2.82], [6.15, 1.04, 4.41], [9.47, 0.46, 5.89], [0.38, 7.04, 5.9]]}}, "density": {"method": "The volume that VASP's r²SCAN+rVV10 gave after the learned potential's quench.", "known_error": "It was 4% from the measured density (root mean square) in 45 oxide glasses and dense films.", "g_per_cm3": 6.32}, "thermal_conductivity": {"method": "Calculated by the harmonic theory of Allen and Feldman, in r²SCAN+rVV10 without spin, by our plane-wave PAW DFT code. That relaxed the cell's atoms again at its volume, to 0.003 eV/Å, and found its force constants by perturbation theory, at 500 eV and Γ. They were interpolated to 4×4×4 wavevectors, with the long-ranged forces of the Born charges. A mode's diffusivity sums its couplings to the others by the heat flux, and we gave that sum's delta function a Gaussian's standard deviation of 1.1 meV, which is four spacings of the lower half of the modes. The modes have Bose–Einstein statistics, and the structure is frozen at every temperature. Anharmonicity, the long free paths of sound waves, any electrons' heat and a film's interfaces are left out.", "known_error": "It usually reads low, and it failed its check on films. For about 55 bulk oxide glasses at room temperature, it gave a median 0.8 of the measured value, and 0.65 to 1.1 for eight in ten. About a quarter of those were measured as diffusivities, which we multiplied by our own heat capacities. For 19 oxide and nitride films the median was 0.8 too, but that range was 0.5 to 1.6, and it predicted the changes between one laboratory's films no better than assuming none. In–Zn and In–Ga–Zn oxides read 0.45 to 0.75, and no oxide of Hf or Zr could be checked. Other temperatures are nearly unchecked, and the cold values can be much lower still, as Si₃N₄'s was at 100 K.", "cautions": ["Some of these results are doubtful; see the notes after them."], "at_300_k_w_per_m_k": 0.714, "along_x_y_and_z_at_300_k_w_per_m_k": [0.684, 0.684, 0.775], "by_temperature_w_per_m_k": {"100 K": 0.372, "150 K": 0.505, "200 K": 0.597, "250 K": 0.665, "300 K": 0.714, "400 K": 0.78, "500 K": 0.818, "600 K": 0.842}, "notes_on_the_results": {"cautions": ["In this cell, some interpolated modes away from Γ are imaginary, and are left out."]}}, "dielectric_response": {"method": "Perturbation theory in r²SCAN+rVV10 by our DFT code, on a shifted 2×2×2 mesh, with the ions' part from the harmonic modes at Γ. One soft mode can dominate that part in a cell.", "known_error": "These weren't themselves checked against measurements. In 356 oxide cells both constants were a median 2% above those of a method in VASP, whose static constant erred by about 25% against measured oxides. That one was 1.6 to 1.8 times too high for five of nine films with much La or Zr, and only 0.4 to 0.6 of the four highest measured constants, those of Nb₂O₅, SrTa₂O₆, LaLuO₃ and a bismuth borate.", "electronic_dielectric_constant": 4.55, "static_dielectric_constant": 24.2, "mean_born_charges_e": {"Nb": 6.3, "O": -2.58, "Ta": 6.53}}, "run_times": ["r²SCAN+rVV10 relaxation, perturbation theory with a field and Allen–Feldman sums in our DFT code (98 atoms): 465 s on 16 vCPUs (AMD EPYC)."]}